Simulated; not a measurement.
{"formula": "Rh2ZrSb", "space_group": "P6_3/mmc", "property": "Bader charges", "method": {"name": "r²SCAN, with Bader's analysis of the density", "program": "our DFT code", "known_error": "In our tests on over 100 crystals, our DFT code's and VASP's mean charges of an element differed by 0.01 e in the median, and by about 0.3 e at most, in perchlorates, where our DFT code's match a calculation with all the electrons."}, "notes": ["A Bader charge is not an oxidation state: in a salt it's usually smaller, and in an alloy it also counts how the atoms share the space.", "Our own script averages the atoms' charges, and gives any maximum of the density on a bond between two like atoms of a non-metal or metalloid to those atoms.", "Electrons between the atoms, as in an electride, count as an atom's unless the density has a maximum there.", "The values leave out spin–orbit coupling."], "values": {"mean_charges_e": {"Rh": -0.98, "Zr": 1.75, "Sb": 0.21}, "mean_basin_volumes_Å3": {"Rh": 18.9, "Zr": 13.9, "Sb": 19.7}}, "structure": {"cell": {"a": 4.355, "c": 8.698}, "sites": [["Rh", "4f", "1/3", "2/3", 0.589], ["Zr", "2c", "1/3", "2/3", 0.25], ["Sb", "2a", 0, 0, 0]], "relaxed_in": "r²SCAN", "starting_structure": "a calculated one from the Alexandria database"}, "ground_state": {"method": "r²SCAN", "program": "our DFT code", "energy_above_hull_meV_per_atom": 112, "magnetic_order": "none"}, "run_times": {"this_property": ["Our DFT code, r²SCAN single point with Bader charges (8 atoms, 864 k-points): 29 s on 4 vCPUs (Intel Xeon)."]}}